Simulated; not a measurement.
{"material": "amorphous Si₆₁Al₃₉ oxide", "family": "silicate glasses and oxynitrides", "design": {"base": "Al", "second": "Si", "second_percent": 61, "third": null, "third_percent": 0, "fourth": null, "fourth_percent": 0, "nitrogen": 0}, "nominal_atomic_percent": {"Al": 13.9, "O": 64.35, "Si": 21.75}, "method": "One cell of this glass, which learned potentials quenched from the melt and DFT then relaxed. One cell's values scatter about the glass's. Springs kept the hot anions from pairing. So fast a quench leaves more disorder than a real glass has, and the composition may really crystallise or unmix. VASP then calculated the cells in r²SCAN+rVV10 at one k-point, without spin. A learned potential proposes how the ions follow a strain or a field, and directions in which it slides are pinned. That can leave one cell's modulus a fifth too high. The moduli are Voigt's averages, an upper bound. Neighbours are counted within 1.32 times the cation's usual distance to its three nearest anions, and their means are over the cations. The mean bond length averages each kind of bond's median. The formation energy is from the elements' crystals and molecules, with no correction. The electrons' responses are plain r²SCAN's. The spectrum is of independent electrons on a finer mesh, with the empty bands raised by HSE06's shift. Tauc's line is fitted where α is 30,000 to 200,000 per cm, and no gap is given where it ends well below the cells' lowest transitions. The index is at 633 nm, from ε∞ in a finite field, with that spectrum's dispersion.", "check_against_measurements": {"summary": "Against measurements on dense films and bulk glasses of oxides and oxynitrides, this method's mean error, and its root-mean-square error in a change, were: density 1% low and 5% (45 cases); Young's modulus 18% low and 21% (29 cases); index 1% high and 3% (34 cases); dielectric constant κ 3% low and 37% (76 cases); Tauc gap 13% low and 23% (31 cases, and 1 with no value). Over amorphous materials of all sorts, they were 1% high and 2% for 50 bond lengths, and 1% high and 13% for 53 coordination numbers. No formation energy or thermal conductivity was compared.", "properties": {"density": {"bar": "met", "least_change_taken_as_resolved": "12%"}, "Young's modulus": {"bar": "missed, with an error in a change of 21% (23% among films), against a bar of 11% and 64% for predicting no change", "least_change_taken_as_resolved": "26%"}, "refractive index": {"bar": "missed, with an error in a change of 4.1% among films, against a bar of 3.5% and 19% for predicting no change", "least_change_taken_as_resolved": "7%"}, "dielectric constant κ": {"bar": "missed, with an error in a change of 37% (45% among films), against a bar of 15% and 90% for predicting no change", "least_change_taken_as_resolved": "57%"}, "Tauc gap": {"bar": "missed, with an error in a change of 23%, against a bar of 9% and 39% for predicting no change", "least_change_taken_as_resolved": "26%"}, "mean bond length": {"bar": "missed, with an error in a change of 2.7% among films, against a bar of 2% and 22% for predicting no change", "least_change_taken_as_resolved": "4%"}, "mean coordination number": {"bar": "missed, with an error in a change of 13% (15% among films), against a bar of 10% and 69% for predicting no change", "least_change_taken_as_resolved": "17%"}}}, "atoms_in_the_cell": {"Al": 14, "O": 65, "Si": 22}, "density_g_per_cm3": 2.352, "youngs_modulus_gpa": 79.474, "mean_coordination": 4.111, "mean_bond_length_angstrom": 1.69, "formation_energy_ev_per_atom": -3.003, "bulk_modulus_gpa": 52.73, "shear_modulus_gpa": 31.82, "failures": [], "structure_from_the_learned_potential": {"cubic_cell_side_angstrom": 11.301, "positions_angstrom": {"Al": [[8.183, 0.765, 2.769], [2.401, 8.492, 2.012], [11.215, 11.113, 3.12], [3.843, 2.845, 4.228], [7.398, 3.776, 4.609], [11.084, 5.89, 1.745], [5.326, 4.506, 2.693], [11.144, 0.637, 9.783], [5.703, 10.258, 0.351], [1.368, 1.231, 0.462], [1.491, 9.451, 10.152], [0.995, 3.647, 4.231], [2.721, 7.92, 7.398], [2.492, 0.42, 3.238]], "O": [[4.581, 7.161, 11.083], [6.763, 1.629, 2.249], [2.673, 2.281, 0.335], [9.174, 3.228, 8.608], [1.029, 0.645, 2.044], [8.085, 1.361, 10.034], [4.76, 9.639, 10.369], [2.789, 10.039, 2.632], [10.957, 4.599, 9.843], [4.2, 1.251, 3.268], [7.974, 5.108, 3.546], [9.251, 10.1, 7.988], [2.741, 8.526, 9.164], [10.097, 6.803, 3.202], [2.209, 9.297, 6.443], [8.199, 2.235, 4.329], [1.088, 5.191, 3.041], [1.217, 10.986, 4.425], [7.507, 10.412, 2.929], [4.81, 3.108, 1.522], [11.232, 4.227, 1.158], [6.841, 3.712, 9.976], [4.29, 4.055, 10.471], [3.918, 2.585, 5.907], [5.767, 3.508, 4.025], [6.859, 6.703, 6.96], [9.082, 0.739, 1.225], [5.677, 5.911, 1.826], [10.516, 9.567, 2.866], [2.48, 8.714, 0.195], [8.939, 8.244, 9.978], [4.748, 5.078, 6.434], [0.714, 7.629, 1.931], [11.225, 0.551, 8.11], [2.129, 2.353, 3.778], [11.299, 2.076, 10.843], [8.675, 8.598, 1.258], [4.87, 0.343, 0.936], [7.633, 7.766, 3.475], [9.836, 0.682, 3.677], [1.273, 11.181, 10.566], [5.064, 3.127, 8.169], [7.793, 4.347, 6.195], [0.034, 4.39, 7.339], [0.753, 8.304, 4.502], [2.674, 4.126, 7.781], [7.315, 10.493, 11.18], [10.765, 2.955, 4.691], [7.275, 6.795, 11.291], [1.724, 4.609, 5.444], [3.688, 4.584, 3.45], [8.967, 6.632, 5.503], [6.068, 8.645, 1.457], [1.671, 6.549, 7.317], [9.534, 0.981, 6.246], [3.128, 7.027, 2.596], [10.951, 10.031, 6.127], [2.812, 4.868, 1.089], [5.462, 5.673, 8.862], [0.04, 9.041, 9.366], [9.941, 6.462, 0.498], [9.053, 3.443, 11.22], [9.818, 10.82, 10.375], [9.177, 5.75, 8.002], [4.401, 7.57, 7.3]], "Si": [[5.885, 7.062, 0.76], [10.229, 11.092, 7.094], [8.766, 7.456, 0.099], [8.233, 2.955, 9.912], [11.117, 8.145, 3.201], [9.791, 9.429, 9.359], [3.554, 3.579, 0.474], [5.227, 1.474, 1.992], [5.341, 6.295, 7.351], [7.546, 8.943, 2.362], [5.429, 4.144, 9.356], [10.169, 4.526, 8.412], [3.78, 8.413, 10.456], [8.478, 0.249, 11.146], [8.581, 6.531, 3.945], [9.674, 1.819, 4.866], [1.053, 9.643, 5.425], [4.057, 3.695, 7.02], [10.645, 3.651, 11.12], [2.641, 5.508, 2.595], [8.189, 5.823, 6.7], [1.524, 4.985, 6.98]]}}, "structure_relaxed_by_dft": {"cubic_cell_side_angstrom": 11.285, "positions_angstrom": {"Al": [[8.174, 0.773, 2.77], [2.406, 8.489, 2.007], [11.197, 11.098, 3.103], [3.84, 2.843, 4.219], [7.382, 3.761, 4.608], [11.079, 5.881, 1.745], [5.334, 4.498, 2.694], [11.133, 0.636, 9.772], [5.693, 10.242, 0.351], [1.372, 1.23, 0.458], [1.494, 9.441, 10.134], [0.993, 3.651, 4.213], [2.71, 7.92, 7.392], [2.489, 0.434, 3.231]], "O": [[4.568, 7.136, 11.064], [6.765, 1.641, 2.222], [2.669, 2.287, 0.341], [9.171, 3.216, 8.609], [1.028, 0.645, 2.037], [8.065, 1.353, 10.032], [4.76, 9.615, 10.354], [2.787, 10.038, 2.628], [10.951, 4.589, 9.842], [4.197, 1.255, 3.255], [7.955, 5.094, 3.549], [9.221, 10.089, 7.974], [2.733, 8.507, 9.148], [10.085, 6.785, 3.195], [2.196, 9.296, 6.446], [8.182, 2.224, 4.308], [1.092, 5.192, 3.045], [1.213, 10.974, 4.415], [7.495, 10.405, 2.924], [4.807, 3.114, 1.52], [11.214, 4.211, 1.18], [6.833, 3.714, 9.967], [4.283, 4.068, 10.456], [3.889, 2.569, 5.898], [5.752, 3.489, 4.03], [6.85, 6.686, 6.917], [9.084, 0.731, 1.232], [5.678, 5.905, 1.833], [10.505, 9.552, 2.847], [2.477, 8.71, 0.196], [8.928, 8.228, 9.963], [4.741, 5.058, 6.412], [0.722, 7.61, 1.926], [11.199, 0.549, 8.099], [2.125, 2.352, 3.762], [11.284, 2.069, 10.834], [8.656, 8.573, 1.262], [4.866, 0.353, 0.919], [7.632, 7.758, 3.488], [9.826, 0.676, 3.679], [1.277, 11.165, 10.552], [5.054, 3.121, 8.159], [7.801, 4.324, 6.191], [0.026, 4.394, 7.325], [0.744, 8.293, 4.504], [2.663, 4.12, 7.775], [7.308, 10.466, 11.175], [10.744, 2.966, 4.672], [7.261, 6.78, 11.265], [1.725, 4.603, 5.434], [3.69, 4.578, 3.448], [8.982, 6.605, 5.5], [6.053, 8.629, 1.459], [1.663, 6.547, 7.311], [9.507, 0.992, 6.237], [3.139, 7.033, 2.599], [10.918, 10.026, 6.109], [2.811, 4.877, 1.094], [5.464, 5.669, 8.834], [0.045, 9.035, 9.341], [9.93, 6.441, 0.5], [9.038, 3.437, 11.218], [9.806, 10.802, 10.36], [9.153, 5.742, 8.014], [4.387, 7.556, 7.272]], "Si": [[5.874, 7.047, 0.756], [10.197, 11.084, 7.082], [8.756, 7.437, 0.098], [8.221, 2.947, 9.909], [11.103, 8.129, 3.192], [9.775, 9.414, 9.339], [3.549, 3.587, 0.474], [5.226, 1.48, 1.98], [5.332, 6.286, 7.322], [7.531, 8.931, 2.366], [5.424, 4.143, 9.342], [10.158, 4.52, 8.413], [3.774, 8.393, 10.438], [8.469, 0.24, 11.14], [8.579, 6.517, 3.943], [9.66, 1.821, 4.854], [1.042, 9.638, 5.42], [4.042, 3.681, 7.009], [10.633, 3.639, 11.12], [2.645, 5.515, 2.603], [8.187, 5.806, 6.694], [1.516, 4.984, 6.968]]}}, "run_times": ["melt and quench on the learned potential PET-MAD-S 1.6, 6 runs (101 atoms): 3,307 to 7,865 s each on 4 vCPUs (AMD EPYC, Intel Xeon).", "r²SCAN+rVV10 relaxation in VASP, 6 runs (101 atoms): 282 to 441 s each on 16 vCPUs (AMD EPYC).", "r²SCAN response to a field in VASP, 4 runs (101 atoms): 672 to 933 s each on 16 vCPUs (AMD EPYC, Intel Xeon).", "r²SCAN response to a field in VASP (again, by damped steps, as the Born charges had missed their sum rule), 3 runs (101 atoms): 926 to 2,044 s each on 16 vCPUs (AMD EPYC, Intel Xeon).", "r²SCAN+rVV10 force constants in VASP, 4 runs (101 atoms): 459 to 952 s each on 16 vCPUs (AMD EPYC).", "r²SCAN+rVV10 elastic constants in VASP, 6 runs (101 atoms): 678 to 1,161 s each on 16 vCPUs (AMD EPYC, Intel Xeon).", "HSE06 levels in VASP, 4 runs (101 atoms): 104 to 144 s each on 16 vCPUs (AMD EPYC, Intel Xeon).", "r²SCAN optical spectrum in VASP, 4 runs (101 atoms): 333 to 418 s each on 16 vCPUs (AMD EPYC, Intel Xeon)."]}